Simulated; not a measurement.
{"formula": "ScVCo", "space_group": "Imma", "property": "magnetic moments under pressure", "method": {"name": "r²SCAN, from cells of slightly less and more volume with the shape and atoms relaxed, at 0 K", "program": "dft", "known_error": "In our tests of r²SCAN on three strongly magnetic metals, the net moment's fall with pressure was within 12% of the measured one in two of them, but three times too small in YFe₂, and in 29 crystals whose d ln m/d ln V was 1 or more, another meta-GGA found no magnetic order in half, and typically differed by a factor of two in the rest."}, "notes": ["The remaining notes are on the crystal's structure and ground state.", "r²SCAN puts the magnetic metals Cr, Fe and Co too low in energy beside many of their compounds, so one that has been made can seem unstable, most of all where that element is among its competing phases."], "caution": "Some of these results are doubtful; see the notes after them.", "structure": {"cell": {"a": 5.028, "b": 5.23, "c": 6.726}, "sites": [["Sc", "4e", 0, 0.25, 0.6323], ["V", "4c", 0.25, 0.25, 0.25], ["Co", "4a", 0, 0, 0]], "relaxed_in": "r²SCAN", "starting_structure": "a calculated one from the Alexandria database"}, "values": {"log_moment_slope_with_log_volume": 17.6, "hydrostatic_bulk_modulus_GPa": 113}, "ground_state": {"method": "r²SCAN", "program": "dft", "energy_above_hull_meV_per_atom": 95, "magnetic_order": "ferrimagnetic", "kind_of_order_is_decided_in_this_method": false}, "notes_on_the_results": {"notes": ["With 2% less and more volume (steps of 0.02 in ln V), and the shape and atoms relaxed, in the same magnetic order, the pressure changes by +2.27 and −2.23 GPa, which is a bulk modulus of 113 GPa. Each 1% of volume changes a by 0.50%, b by 0.27% and c by 0.23%.", "The integral of the spin density's size, which is 0.45 μB per atom, changes by −42.18% when squeezed and by +28.09% when stretched, so d ln m/d ln V is 17.57. The net moment changes by −0.146 and +0.053 μB per formula unit.", "Its elastic constants give a hydrostatic bulk modulus of 119 GPa instead, so the modulus and any slopes are rough.", "The remaining notes are on the crystal's structure and ground state.", "The magnetic order is undecided, since the lowest states are too close to rank with confidence. DFT often gives a metal weak moments that the real one lacks, so this one's may not be real."]}, "run_times": {"this_property": ["r²SCAN relaxation in a fixed cell, 10 runs (6 atoms, 10×10×10 k-mesh, spin-polarised): from 16 s (1 step) to 26 s (3 steps) on 16 vCPUs (AMD EPYC), summing to 3.5 min."]}}